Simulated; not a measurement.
{"formula": "Sc2TaFe", "space_group": "P4mm", "property": "magnetic ordering temperature, exchange couplings and magnons", "method": {"name": "r²SCAN linear response, with a classical Monte Carlo", "program": "The DFT code and UppASD 6.0.2"}, "notes": ["The spins are turned slightly, with all the electrons free to relax, and the energy is mapped on E = −Σ J e·e over pairs of unit vectors, so a positive J favours parallel spins.", "The Curie–Weiss temperature is much rougher than an ordering temperature, and can have the wrong sign where couplings compete.", "A coupling's neighbours are the number of such pairs that an atom of its first site has, on average.", "An element's sites are numbered as they come in the structure.", "The values leave out spin–orbit coupling.", "The remaining notes are on the crystal's structure and ground state.", "r²SCAN puts the magnetic metals Cr, Fe and Co too low in energy beside many of their compounds, so one that has been made can seem unstable, most of all where that element is among its competing phases.", "r²SCAN can give a metal moments that are too large, or that the real one lacks, and can choose the wrong order."], "values": {"curie_temperature_K": 557, "mean_field_temperature_K": 709, "curie_weiss_temperature_K": 709, "model_keeps_the_order": true, "magnon_bandwidth_meV": 387, "spin_wave_stiffness_meV_Å2": 1050, "exchange_stiffness_pJ_per_m": 8.1, "mean_spins_with_what_they_induce_μB": {"Fe": 1.48}, "chief_couplings": [{"pair": "Fe–Fe", "distance_Å": 3.13, "neighbours": 4, "J_meV": 29.6}, {"pair": "Fe–Fe", "distance_Å": 4.42, "neighbours": 4, "J_meV": -2.3}, {"pair": "Fe–Fe", "distance_Å": 6.25, "neighbours": 4, "J_meV": 9.3}, {"pair": "Fe–Fe", "distance_Å": 7.89, "neighbours": 2, "J_meV": 7.6}, {"pair": "Fe–Fe", "distance_Å": 8.49, "neighbours": 8, "J_meV": 1.4}, {"pair": "Fe–Fe", "distance_Å": 9.05, "neighbours": 8, "J_meV": 0.9}]}, "structure": {"cell": {"a": 3.126, "c": 7.895}, "sites": [["Sc", "1a", 0, 0, 0], ["Sc", "1b", 0.5, 0.5, 0.3536], ["Ta", "1a", 0, 0, 0.6127], ["Fe", "1b", 0.5, 0.5, 0.7826]], "relaxed_in": "r²SCAN", "starting_structure": "a calculated one from the Alexandria database"}, "ground_state": {"method": "r²SCAN", "program": "dft", "energy_above_hull_meV_per_atom": 127, "magnetic_order": "ferromagnetic"}, "notes_on_the_results": {"notes": ["In this calculation it is a metal. The moments on Sc1 (0.21 μB), Sc2 (0.30 μB) and Ta (0.24 μB) count as induced, and not as spins. Induced moments are by Hirshfeld's partitioning.", "All of one atom's couplings add up to: Fe +183 meV. The model fades them out between 12 and 24 Å, and each sum is of the faded ones, though the chief couplings are given whole.", "In the model this order is stable against every small turn, so no spiral, canting or other order lies lower.", "The magnons are from linear spin-wave theory without anisotropy. Their stiffness is the geometric mean of three principal values that run from 970 to 1200 meV Å². The higher magnons would be broadened by the electrons' spin flips.", "The response is on a k-mesh of 1,152 points, with a smearing of 0.1 eV.", "A metal's distant couplings converge slowly. In our test on 142 metals of up to 16 atoms, by the force theorem, a k-mesh 1.5 times as fine, with the couplings faded out by 36 Å, changed the mean-field temperature by a median 1%. It changed those stiffnesses and magnon speeds that we would give as values by a median 3%, and one in ten by over 14%, and it reversed the order's stability against small turns in 9 of the metals."]}, "run_times": {"this_property": ["r²SCAN single point (4 atoms, 196 k-points, spin-polarised, light settings): 7 s on 4 vCPUs (Intel Xeon).", "r²SCAN single point with exchange couplings (4 atoms, 1,152 k-points, spin-polarised): 7.4 min on 4 vCPUs (Intel Xeon).", "UppASD, classical Heisenberg Monte Carlo temperature scan with the model's ground state and spin waves (1 spin and 367 couplings per cell, supercells of some thousands of spins): 6.6 min on 2 vCPUs (AMD EPYC).", "Together these used 43 vCPU-minutes."]}}